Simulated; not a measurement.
{"formula": "Y4MgAl3", "space_group": "P4/mmm", "property": "electric field gradients and quadrupole couplings", "method": {"name": "r²SCAN", "program": "dft", "known_error": "In our tests on 74 crystals, 83 quadrupole couplings of various elements lay typically 10% from the measured ones, and within 25% four times in five, though small ones can be far off."}, "notes": ["The gradients are for atoms at rest. Vzz is the tensor's principal value of largest size. A coupling is the size of eQVzz/h, for the isotope's tabulated quadrupole moment Q (Stone, IAEA, INDC(NDS)-0833, 2021). A site's number counts its element's sites in the structure's order."], "caution": "Some of these results are doubtful; see the notes after them.", "structure": {"cell": {"a": 5.144, "c": 7.298}, "sites": [["Y", "4i", 0, 0.5, 0.2544], ["Mg", "1a", 0, 0, 0], ["Al", "1b", 0, 0, 0.5], ["Al", "1c", 0.5, 0.5, 0], ["Al", "1d", 0.5, 0.5, 0.5]], "relaxed_in": "r²SCAN", "starting_structure": "a calculated one from the Alexandria database"}, "values": {"sites": {"Y": {"Vzz_1e21_V_per_m2": -0.57, "asymmetry": 0.74}, "Mg": {"Vzz_1e21_V_per_m2": 0.32, "asymmetry": 0.0, "isotope": "25Mg", "quadrupole_coupling_size_MHz": 1.54, "highest_NQR_line_MHz": 0.463}, "Al1": {"Vzz_1e21_V_per_m2": -0.98, "asymmetry": 0.0, "Vzz_axis": "along c", "isotope": "27Al", "quadrupole_coupling_size_MHz": 3.47, "highest_NQR_line_MHz": 1.04}, "Al2": {"Vzz_1e21_V_per_m2": 0.97, "asymmetry": 0.0, "Vzz_axis": "along c", "isotope": "27Al", "quadrupole_coupling_size_MHz": 3.42, "highest_NQR_line_MHz": 1.03}, "Al3": {"Vzz_1e21_V_per_m2": -0.38, "asymmetry": 0.0, "Vzz_axis": "along c", "isotope": "27Al", "quadrupole_coupling_size_MHz": 1.35, "highest_NQR_line_MHz": 0.404}}}, "ground_state": {"method": "r²SCAN", "program": "dft", "energy_above_hull_meV_per_atom": 17, "magnetic_order": "none"}, "notes_on_the_results": {"notes": ["By Löwdin's projections, Al1's p orbital along the axis of Vzz holds 0.95 electrons, and the two across it 0.78 each on average; Al2's p orbital along the axis of Vzz holds 0.76 electrons, and the two across it 0.93 each on average; Al3's p orbital along the axis of Vzz holds 0.79 electrons, and the two across it 0.77 each on average. These counts move charge from anions to cations, so they compare only between sites with like neighbours, and to about 0.03 electron. In our tests an imbalance of under 0.2 electron followed the gradient poorly.", "At Y and Mg, a coarser mesh of k-points may change the gradient by up to a quarter, or by 0.04 × 10²¹ V/m² where it is small."]}, "run_times": {"this_property": ["r²SCAN single point with electric field gradients (8 atoms, 1,936 k-points): 9 s on 16 vCPUs (AMD EPYC).", "r²SCAN single point with electric field gradients (8 atoms, 972 k-points): 16 s on 4 vCPUs (AMD EPYC).", "r²SCAN single point (8 atoms, 490 k-points): 13 s on 4 vCPUs (AMD EPYC).", "Together these used 4.3 vCPU-minutes."]}}